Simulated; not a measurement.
{"step": "RuF5* → RuF4* + F*", "face": "Ru(0001)", "about": "Part of a network of reactions for the thermal atomic layer deposition of Ru on itself. The slab was cut from the crystal at rev-vdW-DF2's lattice (a = 2.711, c = 4.276 Å), and is 6.4 Å thick, with its lowest 50% of atoms held. In rev-vdW-DF2's tests of this slab with Cl, CO and an adatom, a finer k-mesh than the energies' moved an energy of adsorption by up to 0.01 eV (0.5%), a wider cell (where the site was the same) by 0.01 eV (0.6%), and more held layers by 0.07 eV (3.3%), where the percentages are of those energies' mean size.", "method": "Plane-wave PAW DFT in our DFT code. rev-vdW-DF2 made the structures and vibrations, from starts that learned potentials proposed, and r²SCAN+rVV10, optB88-vdW and RPBE are single points on those structures. optB88-vdW is close kin to rev-vdW-DF2, so their agreement shows little, and RPBE has no dispersion, so it binds large fragments too weakly. A star marks what is adsorbed. Each fragment is alone in its cell on a clean face, where a film that grows is crowded and rough. Energies are electronic, with no zero-point energy unless they say so. The slab is Ru64, with its lowest 32 atoms held, in a cell of 1.02 nm² by 22.5 Å, with a dipole correction. Its k-mesh is 2×2 shifted for structures and 3×3 shifted for energies, which are extrapolated from a Gaussian smearing of 0.2 eV. Each energy had a search for lower electronic states. rev-vdW-DF2's also tested for a magnet, and the other methods have spin only where it found one. Wavenumbers are with the slab held still, so by the reduced mass the stretch of a bond to one of its atoms is too low, by up to about half where that atom is much the lighter. Reactants and products are each at their lowest found, and apart, from runs that aren't among those timed here. For a metal complex that any cycle doses, a whole silane, H2, O2, O3 and N2O, that is only among the forms in which it lands from the gas. Free molecules and solids were relaxed in rev-vdW-DF2 too, in cells and meshes of their own, and each method has one cutoff for them and the slab. Atoms count as bonded within 1.22 times the sum of their covalent radii plus 0.1 Å, and hollows of different stacking aren't told apart.", "search": "The learned potential PET-MAD began 18 scans and 40 guesses with the bonds half made, and refined the lowest, which it also tried at 24 other places. Another learned potential climbed from 32 copies of the lowest tops. DFT tried 3 of the lowest paths, and a lower one may exist. Moves between sites and conformers are taken to be faster than the step. One calculator jumped between all these structures, which is the likely cause of any warning on its trajectory's energy.", "known_errors": ["Against 15 barriers of small molecules on Ru, Rh, Ir and NiAl, derived from measurements (three are those of functionals that match molecular beams, one of them RPBE), the mean absolute error was 0.41 eV (46% of the mean size) in rev-vdW-DF2, 0.50 (55%) in r²SCAN+rVV10, 0.35 (39%) in optB88-vdW and 0.16 (18%) in RPBE. On average rev-vdW-DF2 put the 7 from the gas 0.56 eV (77%) too low, the 5 splittings on the surface 0.29 eV (31%) too low and the 3 recombinations 0.28 eV (22%) too high. In rev-vdW-DF2, 29 differences between them of over 0.2 eV (0.87 on average) were 58% off, and 86% had the right sign. So rev-vdW-DF2 missed our pass mark (0.2 eV and 25%, with differences under 50% off and 85% right in sign). RPBE met it. Trends between faces are barely tested. No measured case had a halogen, a precursor or a large ligand, or was on Mo or a silicide.", "In all 26 whole reactions that were checked against tabulated enthalpies (of metal halides, carbonyls and RuO₄), all four methods put the way from the gaseous precursor to the film too far uphill, by a mean 1.6 to 1.9 eV a molecule (47% to 57% of the mean size). Their spread doesn't show this error, and how it's shared among the steps is unknown.", "A random 162 steps were searched again on PET-MAD alone, about three times as hard and from another seed. In rev-vdW-DF2 its top was over 0.1 eV lower (about 14% of a typical barrier) in 24, and that much higher in 11. Only 10 of the lower ones were converged saddles that lead to the products, and those were at most 0.5 eV lower.", "As a test of the program alone, VASP made r²SCAN+rVV10 single points on the same structures for 1099 steps of smaller fragments without spin. Its barriers differed from our DFT code's by a mean 0.004 eV (0.6% of their mean size), and by at most 0.03."], "outcome": "The top is a saddle that was converged on DFT's forces, with a negative curvature along its mode. DFT relaxations from its two sides gave the structures before and after it. Those could stop at 0.05 eV/Å, so either may be a shelf and no true minimum.", "top_above_the_reactants_eV": {"rev-vdW-DF2": 0.29, "r²SCAN+rVV10": 0.39, "optB88-vdW": 0.28, "RPBE": 0.26, "range": "0.13 eV, 43% of their mean size (0.11 eV without RPBE)"}, "top_above_the_free_molecule_eV": {"rev-vdW-DF2": -4.14, "r²SCAN+rVV10": -4.52, "optB88-vdW": -4.23, "RPBE": -2.56, "range": "1.96 eV, 51% of their mean size (0.38 eV without RPBE)", "signs": "agree"}, "reaction_energy_eV": {"rev-vdW-DF2": -0.36, "r²SCAN+rVV10": -0.39, "optB88-vdW": -0.43, "RPBE": -0.24, "range": "0.19 eV, 54% of their mean size (0.07 eV without RPBE)", "signs": "agree"}, "rates": {"about": "By transition-state theory, at kT/h over the highest in free energy of the top and the two sides, with no tunnelling, diffusion or count of equivalent paths. Where two fragments meet, a constant is per site, and is to be multiplied by both coverages. The adsorbate's atoms vibrate harmonically on a rigid slab, with imaginary modes and those under 50 cm⁻¹ raised to that, which understates the entropy of what is loosely bound.", "°C": [200, 300, 400], "forward": {"rev-vdW-DF2_zero_point_change_to_the_top_eV": -0.03, "rev-vdW-DF2_prefactor_over_the_top_at_300_°C_per_s": "1.1e+13", "log10_rate_constant_per_s": {"rev-vdW-DF2": [10.3, 10.8, 11.2], "r²SCAN+rVV10": [9.1, 9.9, 10.4], "optB88-vdW": [10.3, 10.9, 11.2], "RPBE": [10.6, 11.0, 11.4], "range": [1.5, 1.1, 1.0], "range_without_RPBE": [1.2, 1.0, 0.8]}}, "backward": {"rev-vdW-DF2_zero_point_change_to_the_top_eV": 0.01, "rev-vdW-DF2_prefactor_over_the_top_at_300_°C_per_s": "3.3e+12", "log10_rate_constant_per_s": {"rev-vdW-DF2": [5.5, 6.7, 7.6], "r²SCAN+rVV10": [4.1, 5.5, 6.6], "optB88-vdW": [4.9, 6.2, 7.1], "RPBE": [7.0, 8.0, 8.6], "range": [2.9, 2.5, 2.0], "range_without_RPBE": [1.4, 1.2, 1.0]}}, "from_the_gas": {"about": "Of an ideal gas that is trapped at every collision, and then either leaves or takes this step, on 15 sites a nm².", "collisions_per_site_and_s_at_10_Pa": [5800.0, 5200.0, 4800.0], "log10_chance_per_collision": {"rev-vdW-DF2": [0.0, 0.0, 0.0], "r²SCAN+rVV10": [0.0, 0.0, 0.0], "optB88-vdW": [0.0, 0.0, 0.0], "RPBE": [0.0, 0.0, 0.0], "range": [0.0, 0.0, 0.0], "range_without_RPBE": [0.0, 0.0, 0.0]}}}, "in_rev-vdW-DF2": {"apart": {"RuF5*": "Ru to 3 Ru; F to 1 Ru (×4)", "RuF4*": "Ru to 1 Ru; F to 1 Ru (×4)", "F*": "F to 3 Ru"}, "along_the_path": {"before": {"eV_against_the_top_on_the_structures_mesh": -0.19, "parting_Ru1–F3_Å": 2.13, "bonded": "Ru to 3 Ru; F to 1 Ru (×4)"}, "top": {"eV_against_the_top_on_the_structures_mesh": 0.0, "parting_Ru1–F3_Å": 2.68, "bonded": "Ru to 3 Ru; F to 1 Ru (×4)"}, "after": {"eV_against_the_top_on_the_structures_mesh": -0.55, "parting_Ru1–F3_Å": 4.51, "bonded": "Ru to 2 Ru; F to 1 Ru (×3); F to 3 Ru"}}, "at_the_top": {"bonds_to_the_slab_Å": {"Ru1–Ru(s)": [2.4, 2.7, 2.8], "F2–Ru(s)": [2.09], "F3–Ru(s)": [1.99], "F5–Ru(s)": [2.1], "F6–Ru(s)": [2.13]}, "own_bonds_Å": {"Ru1–F2": 2.01, "Ru1–F4": 1.88, "Ru1–F5": 2.01, "Ru1–F6": 2.1}, "bader_charge_e": -1.57, "bader_charges_e": {"Ru1": 1.31, "F2": -0.58, "F3": -0.6, "F4": -0.52, "F5": -0.57, "F6": -0.62}, "work_function_eV": {"clean": 5.3, "with_it": 6.43}, "d_band_centre_of_the_bonded_atoms_when_clean_eV": -1.46, "largest_move_of_a_slab_atom_Å": 0.1, "wavenumbers_cm-1": "129i 47 68 87 122 137 146 172 191 223 302 313 331 363 404 431 454 608", "structure_Å": "Ru1 0.00 0.00 2.04; F2 1.58 -1.24 2.16; F3 2.34 1.29 1.94; F4 0.20 0.59 3.81; F5 -1.28 -1.54 2.12; F6 -1.83 1.03 2.05; Ru(s) -1.28 -1.29 0.04; Ru(s) 0.15 1.22 -0.02; Ru(s) 1.54 -1.27 0.07; Ru(s) 2.87 1.14 0.03; Ru(s) -2.55 1.13 0.04"}}, "run_times": ["a search for a fragment's poses with the learned potential PET-MAD (70 atoms): 633 s on 16 vCPUs (AMD EPYC).", "a search for a step's saddles with the learned potential PET-MAD (70 atoms): 554 s on 16 vCPUs (AMD EPYC).", "rev-vdW-DF2 search for a saddle and its ends in our DFT code, with the learned potential PET-MAD choosing the steps (70 atoms): 1,026 s on 16 vCPUs (AMD EPYC).", "rev-vdW-DF2 relaxation of a slab in our DFT code (64 atoms): 29 s on 16 vCPUs (AMD EPYC).", "rev-vdW-DF2 single point on a slab in our DFT code, with a search for lower electronic states, 3 runs (64 to 70 atoms): 16 to 549 s each on 16 vCPUs (AMD EPYC).", "r²SCAN+rVV10 single point on a slab in our DFT code, with a search for lower electronic states, 2 runs (64 to 70 atoms): 130 to 180 s each on 16 vCPUs (AMD EPYC).", "optB88-vdW single point on a slab in our DFT code, with a search for lower electronic states, 2 runs (64 to 70 atoms): 32 to 66 s each on 16 vCPUs (AMD EPYC).", "RPBE single point on a slab in our DFT code, with a search for lower electronic states, 2 runs (64 to 70 atoms): 24 to 66 s each on 16 vCPUs (AMD EPYC).", "searches for saddles and their ends with a learned potential, and not DFT (70 atoms): 19 s on one shared H100.", "rev-vdW-DF2 force constants of an adsorbate by finite differences in our DFT code (70 atoms): 592 s on 16 vCPUs (AMD EPYC)."]}